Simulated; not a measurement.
{"formula": "CsSnAs", "space_group": "C2/m", "property": "refractive index and optical absorption", "method": {"name": "r²SCAN with spin–orbit coupling, by independent particles, with the shift that would give HSE06's gap without the coupling, and without excitons, local fields or phonons", "program": "dft"}, "notes": ["Optical spectrum by independent particles, in the DFT code with r²SCAN and spin–orbit coupling, on the structure that r²SCAN+rVV10 relaxed, without excitons, local fields or phonons. Each transition is smeared by 0.1 eV, which limits how well an onset is placed."], "caution": "Some of these results are doubtful; see the notes after them.", "values": {"refractive_index_at_589_nm": null, "onset_of_direct_absorption_at_1_per_μm_eV": null}, "structure": {"cell": {"a": 12.729, "b": 4.106, "c": 9.792, "beta": 127.4}, "sites": [["Cs", "4i", 0.0739, 0, 0.381], ["Sn", "4i", 0.3691, 0, 0.9831], ["As", "4i", 0.2784, 0, 0.2209]], "relaxed_in": "r²SCAN+rVV10", "starting_structure": "a calculated one from the Alexandria database"}, "ground_state": {"method": "r²SCAN+rVV10", "program": "dft", "energy_above_hull_meV_per_atom": 32, "magnetic_order": "none"}, "notes_on_the_results": {"notes": ["Since the unshifted direct gap with the coupling is so narrow, none of the figures in these notes is given as a value.", "Every transition is moved up by 0.17 eV, which without the coupling would make the least direct gap 0.31 eV, as in HSE06. The coupling narrows r²SCAN's least direct gap by 0.01 eV, to 0.13 eV, which the shift makes 0.30 eV. It narrows r²SCAN's band gap by 0.01 eV, and the same change turns the 0.31 eV in HSE06 into 0.30 eV.", "Averaged over polarisations, absorption reaches 1 per μm (10⁴ cm⁻¹) at 0.30 eV, which is at the band gap of 0.30 eV, and 10 per μm at 1.18 eV. At 589 nm (2.10 eV) it is 28 per μm.", "Some polarisation reaches 1 per μm at 0.30 eV, and at 1.29 eV all of them do, a spread of 0.99 eV. The first polarisation lies at 7° from a and the last nearly perpendicular to the ab plane, 79° apart.", "Up to 7 eV, the mean ε₂, smoothed by 0.1 eV, has peaks of 12 at 1.4 eV and 14 at 3.9 eV.", "With the ions held, the mean permittivity is 21.07 in the static limit, for a long-wave index of 4.59 and a birefringence of 3.492. At 589 nm the mean refractive index is 2.64 (1.99 at 5° from a, 3.60 nearly perpendicular to the ab plane and 3.68 along b), with a birefringence of 1.692. That photon's energy lies above the direct gap, so the index there is the real part of a complex one, and can change fast with the wavelength. The mean index rises by 0.0463 from 656 to 486 nm, for an Abbe number of 35.3, which doesn't count, since the crystal absorbs at or near those wavelengths.", "Sunlight (AM1.5G) offers 68.9 mA/cm² above the band gap of 0.30 eV, of which a film 500 nm thick on a mirror, with no reflection at its front, absorbs 68.8. With only the radiative loss of a perfect absorber with that gap, the film's efficiency would be 5.2%.", "Without the coupling, by the same functional and shift, absorption would reach 1 per μm at 0.31 eV, which is at its band gap of 0.31 eV; the spread between polarisations would be 1.02 eV; at 589 nm the absorption would be 30 per μm and the index 2.63; the film's efficiency would be 5.7%.", "The shift exceeds the unshifted direct gap with the coupling, so the strength of the absorption near the edge is uncertain. With the coupling the unshifted direct gap is under 0.15 eV. In this sum one k-point at so narrow a gap stands for its whole cell of the mesh, or is missed, so the absorption near the edge and the permittivity can be out several times over.", "The remaining notes are on the crystal's structure and ground state.", "Started from a learned potential's guess instead, DFT relaxes the crystal into another form, with space group C2/m and 35.72 Å³ per atom, which is 35 meV per atom lower.", "The crystal lies 32 meV per atom above another structure of this formula, one built by analogy with a form of CsBaAs, in space group Pnma.", "In r²SCAN+rVV10, a gap as narrow as this crystal's is often half the real one, or less."], "on_the_method": {"known_error": "Our tests don't cover a spectrum that fails its checks."}}, "run_times": {"this_property": ["r²SCAN single point, 2 runs (6 atoms): 5 s (48 k-points) and 15 s (200 k-points) on 4 vCPUs.", "r²SCAN single point with band energies (6 atoms, 120 k-points, bands at 182 k-points): 7 s on 16 vCPUs (AMD EPYC).", "r²SCAN single point with band energies, 2 runs (6 atoms, 120 k-points, bands at 5 k-points): 7 to 12 s each on 4 vCPUs (Intel Xeon).", "HSE06 single point with band energies, 3 runs (6 atoms, 81 k-points, bands at 5 k-points): 20 to 25 s each on 16 vCPUs, summing to 65 s.", "r²SCAN+SOC single point with band energies (6 atoms, 81 k-points, with a search for the band edges over many further k-points): 6 s on 16 vCPUs (AMD EPYC).", "r²SCAN+SOC ground state and band symmetries (6 atoms, 6×6×6 k-mesh): 64 s on 16 vCPUs (Intel Xeon).", "r²SCAN+SOC single point with independent-particle optics (6 atoms, 300 k-points, 2,400-point k-mesh for the optics, 148 bands): 4.5 min on 16 vCPUs (AMD EPYC).", "r²SCAN single point with independent-particle optics (6 atoms, 300 k-points, 2,400-point k-mesh for the optics, 74 bands): 34 s on 16 vCPUs (AMD EPYC).", "r²SCAN single point with independent-particle optics (6 atoms, 180 k-points, 90-point k-mesh for the optics, 74 bands, k·p interpolation between the k-points): 75 s on 4 vCPUs (Intel Xeon).", "Together these used 2.1 vCPU-hours."]}}